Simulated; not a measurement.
{"formula": "NdScO3", "space_group": "Pnma", "property": "relaxed structure and ground state", "method": {"name": "rev-vdW-DF2", "program": "VASP 6.6.1", "in_general": "The crystal is relaxed with density functional theory in VASP, a plane-wave PAW code, using rev-vdW-DF2, a nonlocal van der Waals functional, with spin. DFT starts from a learned potential's guess (PET-MAD or PET-OMat) where that lies near the starting structure, and from the starting structure too where the guess goes far. A few collinear magnetic orders are tried wherever a moment survives, and the relaxation keeps the starting symmetry unless such an order lowers it. All this is at 0 K, for perfectly ordered crystals, without zero-point energy, spin–orbit coupling or a Hubbard U. VASP gives the energies, forces and stresses, and our own optimiser moves the atoms and the cell, with the stress corrected for the finite cutoff.", "caveats": ["Holding 4f in the core can leave false steps in formation energy against La and Lu, which keep it in the valence. We haven't measured them in rev-vdW-DF2. A frozen 4f shell overstates the lanthanides' contraction. In our r²SCAN tests against measured cells, insulators' volumes were typically 2% too large with Pr or Nd and 1 to 2% too small with Dy to Tm, against 0.5% too large with Y, La or Lu.", "Our PAW files hold the 4f electrons of Nd in the core, as those of a trivalent ion, so its 4f moments and levels are left out unless a method treats that shell by name."]}, "notes": ["Nd is calculated as trivalent, with its 4f electrons held in the core, so their moment and levels are left out.", "Holding 4f in the core can leave false steps in formation energy against La and Lu, which keep it in the valence. We haven't measured them in rev-vdW-DF2. A frozen 4f shell overstates the lanthanides' contraction. In our r²SCAN tests against measured cells, insulators' volumes were typically 2% too large with Pr or Nd and 1 to 2% too small with Dy to Tm, against 0.5% too large with Y, La or Lu."], "structure": {"cell": {"a": 5.803, "b": 8.013, "c": 5.576}, "sites": [["Nd", "4c", 0.0569, 0.25, 0.4845], ["Sc", "4a", 0, 0, 0], ["O", "4c", 0.4602, 0.25, 0.6085], ["O", "8d", 0.1998, 0.5572, 0.6985]], "relaxed_in": "rev-vdW-DF2", "starting_structure": "a measured one from the Crystallography Open Database", "before_relaxation": {"space_group": "Pnma", "cell": {"a": 5.777, "b": 8.007, "c": 5.581}, "sites": [["Nd", "4c", 0.0526, 0.25, 0.4872], ["Sc", "4a", 0, 0, 0], ["O", "4c", 0.4573, 0.25, 0.6056], ["O", "8d", 0.1961, 0.5573, 0.6983]]}}, "values": {"volume_Å3_per_atom": 12.96, "density_g_per_cm3": 6.08, "formation_energy_eV_per_atom": -3.689, "band_gap_eV": 4.35, "least_direct_gap_eV": 4.35, "magnetic_order_without_4f_moments": "none"}, "measured": ["Measured at an unlisted temperature: a = 5.777 Å, b = 8.007 Å and c = 5.581 Å (Liferovich and Mitchell, Journal of Solid State Chemistry 177, 2188, 2004; COD 1532827). The relaxed volume is 0.4% larger. In the measured cell, the relaxed fractional coordinates put every atom within 0.03 Å of its measured place."], "notes_on_the_results": {"notes": ["Relaxed NdScO₃: space group Pnma, 20 atoms in the primitive cell, 12.96 Å³ per atom, 6.08 g/cm³", "Neighbours: Nd has 8 O at 2.34 to 2.86 Å [1 more O at 3.35 Å]. Sc has 6 O (2 at 2.09 and 4 at 2.11 Å) [ScO₆ octahedron]. O1 has 2 Sc at 2.11 Å (144° apart) and 2 Nd at 2.34 and 2.44 Å. O2 has 2 Sc at 2.09 and 2.11 Å (146° apart) and 3 Nd (1 at 2.38, 1 at 2.63 and 1 at 2.86 Å). The shortest Nd–Sc distance is 3.26 Å and Nd–Nd 3.91 Å.", "Formation energy: −3.689 eV per atom, from double hcp Nd (space group P6_3/mmc), hcp Sc (space group P6_3/mmc) and O₂ molecules.", "Magnetism: no moments survive from a start with parallel spins. Nd's 4f moment is left out, since its 4f electrons are held in the core.", "Band gap (rev-vdW-DF2): 4.35 eV, direct, at Γ."]}, "run_times": {"this_calculation": ["The learned potential PET-OMat, first guess at the structure, which DFT may not use (20 atoms): 8 s on 4 vCPUs (AMD EPYC).", "VASP, rev-vdW-DF2 single point, 2 runs (20 atoms): 1.7 min (24 k-points, spin-polarised, light settings) and 2.0 min (90 k-points) on 32 vCPUs.", "The learned potential PET-OMat, finite-difference Hessian to precondition DFT's relaxation (20 atoms): 12 s on 4 vCPUs (AMD EPYC).", "VASP, rev-vdW-DF2 relaxation (20 atoms, 24 k-points, 3 steps): 4.7 min on 32 vCPUs (AMD EPYC).", "VASP, rev-vdW-DF2 single point with band energies (20 atoms, 36 k-points, bands at 76 k-points): 4.2 min on 32 vCPUs (AMD EPYC).", "Together these used 6.8 vCPU-hours."]}}